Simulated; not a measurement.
{"formula": "Cs2Pa3UO12", "space_group": "R-3m", "property": "electric field gradients and quadrupole couplings", "method": {"name": "r²SCAN", "program": "dft", "known_error": "In our tests on 74 crystals, none a known magnet or with a U, 83 quadrupole couplings lay typically 10% from the measured ones, but small ones can be far off, and in four salts with nearly degenerate d orbitals Fe's Mössbauer splittings were mostly 1.6 to 3 times too large."}, "notes": ["The gradients are for atoms at rest. Vzz is the tensor's principal value of largest size. A coupling is the size of eQVzz/h, for the isotope's tabulated quadrupole moment Q (Stone, IAEA, INDC(NDS)-0833, 2021). A site's number counts its element's sites in the structure's order.", "Spin–orbit coupling is left out, which can move the gradients at and beside Pa and U. In our tests it moved some heavy elements' by next to nothing, and Bi's in Bi₂Se₃ by over half.", "The gradients are those of the magnetic state, whose order, uneven filling of the orbitals or slight distortion can give a site a gradient or an asymmetry that the structure's symmetry forbids. Where it makes a site's atoms differ, the largest is given. An NQR line leaves out the hyperfine field of that order, which would split it.", "The remaining notes are on the crystal's structure and ground state.", "Few compounds of Pa have been made, so a missing competing phase is likelier than usual.", "Without a U, r²SCAN can turn an insulating oxide or halide with moments into a metal.", "r²SCAN can give a metal moments that are too large, or that the real one lacks, and can choose the wrong order."], "caution": "Some of these results are doubtful; see the notes after them.", "values": {"sites": {"Cs": {"Vzz_1e21_V_per_m2": 0.27, "asymmetry": 0.0, "isotope": "133Cs", "quadrupole_coupling_size_MHz": 0.023, "highest_NQR_line_MHz": 0.005}, "Pa": {"Vzz_1e21_V_per_m2": null}, "U": {"Vzz_1e21_V_per_m2": null}, "O1": {"Vzz_1e21_V_per_m2": 1.78, "asymmetry": 0.28, "Vzz_axis": "towards a neighbouring U", "isotope": "17O", "quadrupole_coupling_size_MHz": 1.1, "highest_NQR_line_MHz": 0.326}, "O2": {"Vzz_1e21_V_per_m2": 1.24, "asymmetry": 0.31, "Vzz_axis": "at right angles to c", "isotope": "17O", "quadrupole_coupling_size_MHz": 0.765, "highest_NQR_line_MHz": 0.225}}}, "structure": {"cell": {"a": 8.013, "c": 19.675}, "sites": [["Cs", "6c", 0, 0, 0.3758], ["Pa", "9d", 0.5, 0, 0.5], ["U", "3a", 0, 0, 0], ["O", "18h", 0.1231, 0.8769, 0.9405], ["O", "18h", 0.1278, 0.8722, 0.1901]], "relaxed_in": "r²SCAN", "starting_structure": "a calculated one from the Alexandria database"}, "ground_state": {"method": "r²SCAN", "program": "dft", "energy_above_hull_meV_per_atom": 70, "magnetic_order": "ferromagnetic", "kind_of_order_is_decided_in_this_method": false}, "notes_on_the_results": {"notes": ["In 10²¹ V/m², Vzz comes out as −6.09 (asymmetry 0.34) at Pa and +0.19 (asymmetry 0.00) at U. That isn't given as a value, since the f shell may be partly filled, and this calculation can't be relied on for which of its orbitals are filled.", "By Löwdin's projections, O1's p orbital along the axis of Vzz holds 1.50 electrons, and the two across it 1.61 each on average; O2's p orbital along the axis of Vzz holds 1.51 electrons, and the two across it 1.61 each on average. These counts move charge from anions to cations, so they compare only between sites with like neighbours, and to about 0.03 electron. In our tests an imbalance of under 0.2 electron followed the gradient poorly.", "At Cs, a coarser mesh of k-points may change the gradient by up to a quarter, or by 0.04 × 10²¹ V/m² where it is small.", "The remaining notes are on the crystal's structure and ground state.", "The magnetic order is undecided, since the lowest states are too close to rank with confidence.", "The ground state's Fermi level lies about 0.2 eV below a gap of about 2.2 eV, with 1 hole between them for every 18 atoms.", "Spin–orbit coupling takes the ground state's density of states at the Fermi level from 0.53 to 0.66 per eV per atom."]}, "run_times": {"this_property": ["r²SCAN single point with electric field gradients, 2 runs (18 atoms, spin-polarised): 43 s (6×6×6 k-mesh) and 2.1 min (8×8×8 k-mesh) on 16 vCPUs.", "r²SCAN single point (18 atoms, 6×6×6 k-mesh, spin-polarised): 49 s on 16 vCPUs (Intel Xeon).", "Together these used 58 vCPU-minutes."]}}